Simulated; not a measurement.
{"formula": "Pd6GaGe", "space_group": "I-42m", "property": "relaxed structure and formation energy", "method": {"name": "r²SCAN", "program": "dft", "known_error": "On alloys and other crystals with few anions or none in our tests, it missed measured formation enthalpies by 0.05 eV per atom and volumes by 1.5% on average. Its competing phases and elements may have used any of our builds. Put on one zero, their energies agreed within 0.13 meV per atom in nine of ten, but about one magnetic run in fifty ended in another state."}, "notes": ["A learned potential took the relaxation's first steps, and DFT finished it. No distortion of lower symmetry was looked for, except any that an order of spins or orbitals brings, so the crystal may be unstable against one.", "The hull is built from a list of measured and predicted phases of these elements, in the same method. Most of those were relaxed by a learned potential and then loosely by DFT, which in a few left the potential's cell as it was.", "In our tests the cohesive energies of 22 transition metals missed by 0.4 eV per atom on average, and a compound carries its elements' errors in proportion.", "The states at the Fermi level are averaged over about 0.1 eV.", "A label such as Pd1 counts that element's sites, in the structure's order.", "The formation energy is relative to fcc Pd (ferromagnetic in r²SCAN, unlike the real metal; the moments lower that metal by about 10 meV per Pd atom), α-Ga and diamond Ge.", "Our list of phases has no other structure of this formula, so none was compared."], "values": {"formation_energy_eV_per_atom": -0.458, "energy_above_hull_meV_per_atom": 15, "cohesive_energy_eV_per_atom": 4.37, "band_gap_eV": 0.0, "states_at_fermi_level_per_eV_per_atom": 0.42, "unenhanced_sommerfeld_coefficient_mJ_per_K2_per_mol_of_atoms": 0.99, "density_g_per_cm3": 10.95, "volume_Å3_per_atom": 14.8, "magnetic_order": "none", "dimensions_of_bonding": 3, "is_polar": false, "nearest_neighbours_Å": {"Pd–Ge": 2.48, "Pd–Ga": 2.53}, "neighbours": {"Pd1": "2 Ga at 2.70 Å, 2 Ge at 2.70 Å and 8 Pd (4 at 2.80 and 4 at 2.84 Å) [distorted cuboctahedron]", "Pd2": "2 Ge at 2.48 and 3.13 Å, 2 Ga at 2.53 and 3.09 Å and 9 Pd at 2.78 to 2.94 Å", "Ga": "12 Pd (4 at 2.53, 4 at 2.70 and 4 at 3.09 Å) [distorted cuboctahedron]", "Ge": "12 Pd (4 at 2.48, 4 at 2.70 and 4 at 3.13 Å) [distorted cuboctahedron]"}, "shortest_distances_of_other_pairs_Å": {"Ga–Ge": 3.82}, "lowest_mixture_of_other_formulas": [{"formula": "Pd13Ga5", "space_group": "C2/m", "share_of_atoms": 0.45, "formation_energy_eV_per_atom": -0.558, "structure_is_from": "the Materials Project"}, {"formula": "Pd3Ge", "space_group": "Pnma", "share_of_atoms": 0.4, "formation_energy_eV_per_atom": -0.439, "structure_is_by_analogy": true}, {"formula": "Pd5Ge", "space_group": "C2/m", "share_of_atoms": 0.15, "formation_energy_eV_per_atom": -0.31, "structure_is_from": "the Materials Project"}], "energy_above_that_mixture_meV_per_atom": 15}, "structure": {"cell": {"a": 5.408, "c": 8.097}, "sites": [["Pd", "4c", 0, 0.5, 0], ["Pd", "8i", 0.192, 0.192, 0.254], ["Ga", "2a", 0, 0, 0], ["Ge", "2b", 0, 0, 0.5]], "relaxed_in": "r²SCAN", "before_relaxation": {"source": "a guess, made by putting other elements into another crystal's structure, and relaxing or resizing it with learned potentials", "space_group": "I-42m", "cell": {"a": 5.417, "c": 8.072}, "sites": [["Pd", "4c", 0, 0.5, 0], ["Pd", "8i", 0.1962, 0.1962, 0.2531], ["Ga", "2a", 0, 0, 0], ["Ge", "2b", 0, 0, 0.5]]}}, "notes_on_the_results": {"notes": ["The relaxed crystal is itself among the listed phases, one built by analogy with a form of Pt₆GaGe.", "No lower state came from starting with parallel spins."]}, "run_times": {"relaxation_and_ground_state": ["The learned potential PET-MAD, first guess at the structure, which DFT may not use (8 atoms): 12 s on 4 vCPUs (AMD EPYC).", "r²SCAN single point, 5 runs (8 atoms): from 9 s (75 k-points, spin-polarised) to 20 s (9×9×9 k-mesh) on 4 vCPUs (AMD EPYC), summing to 71 s.", "r²SCAN relaxation (8 atoms, 7×7×7 k-mesh, 5 steps): 22 s on 4 vCPUs (AMD EPYC).", "r²SCAN single point with band energies (8 atoms, 400 k-points, bands at 163 k-points): 38 s on 4 vCPUs (AMD EPYC).", "Together these used 9.5 vCPU-minutes."]}}